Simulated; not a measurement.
{"formula": "Cd2SeS", "space_group": "P3m1", "property": "Seebeck coefficient against doping and temperature", "of": {"carriers": "electrons"}, "method": {"name": "Boltzmann equation at a constant relaxation time, on HSE06's bands with spin–orbit coupling, as our own script fitted them to its levels and r²SCAN's", "program": "The DFT code and BoltzTraP2 26.3.1"}, "notes": ["BoltzTraP2 interpolated the bands from 81 k-points that symmetry leaves distinct, and misses further points near the edges by about 1 meV.", "Each mass is that of one parabolic band with as many electrons and the same conductivity or Seebeck coefficient.", "The values without an axis are for grains of all orientations side by side.", "While one sign of carrier conducts, the coefficient depends on how the relaxation time changes with energy, and not on its length. The second set of values has scattering in proportion to the density of states, which in doped crystals missed measurements by more, nearly always falling short, and sometimes had the wrong sign.", "The highest power factor is sought among the dopings of 10¹⁷ to 10²¹ per cm³ that give the coefficient the carriers' own sign, and leave the Fermi level within 0.5 eV of the gap.", "Doping only moves the Fermi level in the static crystal's bands, which is crude at 10²¹ per cm³. Phonon drag and polarons are left out, and whether the crystal can be so doped or so heated isn't calculated.", "The remaining notes are on the crystal's structure and ground state.", "The gap in r²SCAN+rVV10 is typically 20 to 30% too narrow, by our tests."], "caution": "Some of these results are doubtful; see the notes after them.", "values": {"net_doping_per_cm3": [1e+18, 1e+19, 1e+20, 1e+21], "seebeck_coefficient_microvolt_per_K": {"300 K": [-249, -91, -24, null], "600 K": [-339, -158, -48, null], "900 K": [-394, -206, -72, null]}, "seebeck_coefficient_with_scattering_by_density_of_states_microvolt_per_K": {"300 K": [-199, -57, -8, null], "600 K": [-284, -110, -17, null], "900 K": [-336, -151, -29, null]}, "seebeck_coefficient_by_axis_microvolt_per_K": {"a": {"300 K": [-248, -91, -24, null], "600 K": [-338, -158, -48, null], "900 K": [-394, -206, -72, null]}, "c": {"300 K": [-249, -91, -24, null], "600 K": [-339, -158, -49, null], "900 K": [-395, -207, -72, null]}}, "conductivity_over_relaxation_time_1e18_per_ohm_m_s": {"300 K": [0.18, 1.7, 13, null], "600 K": [0.17, 1.6, 13, null], "900 K": [0.16, 1.6, 12, null]}, "conductivity_over_relaxation_time_by_axis_1e18_per_ohm_m_s": {"a": {"300 K": [0.18, 1.7, 12, null], "600 K": [0.17, 1.6, 12, null], "900 K": [0.16, 1.5, 12, null]}, "c": {"300 K": [0.2, 1.8, 14, null], "600 K": [0.18, 1.7, 14, null], "900 K": [0.17, 1.7, 13, null]}}, "undoped_seebeck_coefficient_microvolt_per_K": {"900 K": -677}, "undoped_seebeck_coefficient_with_scattering_by_density_of_states_microvolt_per_K": {"900 K": -913}, "undoped_seebeck_coefficient_by_axis_microvolt_per_K": {"a": {"900 K": -584}, "c": {"900 K": -874}}, "undoped_conductivity_over_relaxation_time_1e18_per_ohm_m_s": {"900 K": 0.00018}, "undoped_conductivity_over_relaxation_time_by_axis_1e18_per_ohm_m_s": {"a": {"900 K": 0.00018}, "c": {"900 K": 0.00017}}, "undoped_carriers_of_each_sign_per_cm3": {"900 K": 950000000000000.0}, "fermi_level_above_the_conduction_band_bottom_eV": {"300 K": [0.0, 0.11, 0.44, null], "600 K": [-0.07, 0.08, 0.43, null], "900 K": [-0.16, 0.05, 0.42, null]}, "conductivity_mass_in_electron_masses": {"300 K": [0.15, 0.16, 0.22, null], "600 K": [0.16, 0.17, 0.22, null], "900 K": [0.17, 0.18, 0.23, null]}, "seebeck_mass_in_electron_masses": {"300 K": [0.14, 0.15, 0.17, null], "600 K": [0.15, 0.15, 0.18, null], "900 K": [0.15, 0.16, 0.18, null]}, "highest_power_factor_over_relaxation_time_1e10_W_per_m_K2_s": {"300 K": 1.5, "600 K": 4.2, "900 K": 7.5}, "doping_at_that_power_factor_per_cm3": {"300 K": 5e+18, "600 K": 1e+19, "900 K": 3e+19}, "seebeck_coefficient_at_that_power_factor_microvolt_per_K": {"300 K": -135, "600 K": -135, "900 K": -135}, "gap_of_these_bands_eV": 1.62}, "structure": {"cell": {"a": 4.227, "c": 6.896}, "sites": [["Cd", "1a", 0, 0, 0], ["Cd", "1b", "1/3", "2/3", 0.4787], ["Se", "1a", 0, 0, 0.6162], ["S", "1b", "1/3", "2/3", 0.111]], "relaxed_in": "r²SCAN+rVV10", "starting_structure": "a calculated one from the Materials Project"}, "ground_state": {"method": "r²SCAN+rVV10", "program": "dft", "energy_above_hull_meV_per_atom": 7, "magnetic_order": "none"}, "notes_on_the_results": {"notes": ["The bands are r²SCAN's, corrected by a fit to HSE06's own levels at 48 k-points. Near the edges the fit misses a point that is left out of it by about 1 meV, on average.", "The bands have a gap of 1.62 eV, against a gap of 1.15 eV in r²SCAN with spin–orbit coupling.", "Within 0.3 eV of their bottom, the conduction bands have minima at Γ (one valley).", "The undoped values hang on the gap, and the coefficient above all on the assumption that electrons and holes have the same relaxation time. At 900 K they hold only for a perfect crystal, since a real one's defects can outnumber so few carriers. At 900 K the coefficient can be tens of μV/K off, since the sums count no state over 18 kT from the Fermi level. At 300 and 600 K the gap is too wide for the sums to give them.", "A null Seebeck coefficient at one doping is where the Fermi level would lie over 0.5 eV beyond the gap, which wasn't calculated."], "on_the_method": {"known_error": "In our only tests with gaps over 1 eV in r²SCAN, on three oxides and TiCoSb, whose gaps reach 2.2 eV, it fell short of all 14 measured coefficients, typically by a third."}}, "run_times": {"this_property": ["r²SCAN single point, 2 runs (4 atoms): 7 s (144 k-points) and 11 s (450 k-points) on 4 vCPUs (AMD EPYC).", "r²SCAN single point with band energies, 2 runs (4 atoms, 144 k-points): 7 s (bands at 3 k-points) and 10 s (bands at 69 k-points) on 4 vCPUs (AMD EPYC).", "r²SCAN+SOC single point with band energies, 4 runs (4 atoms, 144 k-points): from 16 s (bands at 12 k-points) to 26 s (bands at 56 k-points) on 4 vCPUs (AMD EPYC), summing to 83 s.", "Gaussian-process model of a hybrid's correction to the bands, 3 runs: 1 to 2 s each on 4 vCPUs (AMD EPYC), summing to 4 s.", "HSE06+SOC single point with band energies, 2 runs (4 atoms, 75 k-points, light settings): 76 s (bands at 20 k-points) and 79 s (bands at 16 k-points) on 16 vCPUs (AMD EPYC).", "BoltzTraP2, band interpolation and Boltzmann transport (4 atoms, 12 bands, 81 irreducible k-points): 7 s on 4 vCPUs (AMD EPYC).", "BoltzTraP2, band interpolation and search for valleys (4 atoms, 12 bands, 81 irreducible k-points): 4 s on 4 vCPUs (AMD EPYC).", "Together these used 50 vCPU-minutes."]}}